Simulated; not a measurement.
{"formula": "CuAu6In", "space_group": "P4/mmm", "property": "optical response and colour of a metal", "method": {"name": "r²SCAN", "program": "dft", "known_error": "In our tests on 21 metals, its reflectance near 633 nm missed the measured one by 4 percentage points in the median, but by 19 to 28 in copper, TiN and AuAl₂, and in an earlier test by 38 in VN."}, "notes": ["The spectrum is that of independent particles, without local fields or spin–orbit coupling. The free electrons' damping isn't calculated, but taken as 0.1 eV. The transitions between bands are smeared by 0.1 eV, and their lifetimes, which would smooth peaks and dips, are left out.", "A reflectance is a flat surface's at normal incidence, and the colour is that of its mirror reflection in daylight. They and ε are means over polarisations. The film is free-standing and has that mean ε, and the sunlight is AM1.5G. The sphere is far smaller than the wavelength, and a value for a range is a mean over photon energy. The dip is the lowest clear local minimum from 390 to 750 nm, and its place is only rough.", "r²SCAN puts the filled d bands of Au too high, so any transitions from them begin too low, in a true metal by some tenths of an eV.", "The lowest plasmon is taken as the first energy at which ε₁ rises through zero with an ε₂ under 2, or under 5 if that zero is sharp."], "structure": {"cell": {"a": 4.129, "c": 8.106}, "sites": [["Cu", "1a", 0, 0, 0], ["Au", "1c", 0.5, 0.5, 0], ["Au", "1d", 0.5, 0.5, 0.5], ["Au", "4i", 0, 0.5, 0.2375], ["In", "1b", 0, 0, 0.5]], "relaxed_in": "r²SCAN", "starting_structure": "a calculated one from the Alexandria database"}, "values": {"unscreened_plasma_energy_of_free_electrons_eV": 7.9, "least_unscreened_plasma_energy_over_polarisations_eV": 7.78, "polarisation_of_plasmon_and_onset": "none, as they are those of the mean ε", "lowest_plasmon_eV": null, "interband_onset_eV": null, "reflectance_percent": {"450 nm": 51, "550 nm": 51, "633 nm": 79, "650 nm": 84}, "permittivity_at_633_nm": {"ε1": -9.0, "ε2": 3.9}, "dip_in_reflectance": {"wavelength_nm": 520, "reflectance_percent": 50}, "interband_ε2": {"0.5 eV": 74, "0.75 eV": 24, "1 eV": 9.4, "1.25 eV": 4.9, "1.5 eV": 3.2, "2 eV": 3.6, "3 eV": 10, "5 eV": 5.0}, "plasmonic_quality_−ε1/ε2_at_633_nm": 2.3, "colour_CIELAB": {"L*": 79, "a*": 13, "b*": 4, "C*": 14}, "sunlight_absorbed_by_an_opaque_piece_percent": 22, "daylight_through_a_10_nm_film_percent": 46, "width_of_hyperbolic_range_eV": 0.0, "absorption_of_a_small_sphere_in_water_um2_per_um3": {"400 to 700 nm": 26, "700 to 1350 nm": 1.2}, "mean_interband_ε2_from_800_to_2500_nm": 17}, "ground_state": {"method": "r²SCAN", "program": "dft", "energy_above_hull_meV_per_atom": 21, "magnetic_order": "none"}, "notes_on_the_results": {"notes": ["The free electrons' plasma energy is 7.90 eV (8.0 across c and 7.8 along c). The mean ε₁ first rises through zero at 5.70 eV, but with an ε₂ of 4.6 that is too damped to count as a plasmon. With such a loss a zero counts only if its width is under a fifth of its energy, and this one's width is more than that energy. The mean ε has no plasmon up to 23 eV.", "Up to 8 eV, the mean ε₂ of the transitions between bands has a local peak of 10 at 2.9 eV. It is already over 1 at 0.3 eV, the lowest energy that is looked at, so no onset is given.", "Between 0.5 and 5 eV, a small sphere of it in water absorbs with its most prominent peak at 2.08 eV, where its cross-section for each volume is 35 μm² per μm³ and ε is −5.6 + 5.7i. By 5 eV that cross-section has risen further, to 76. The sphere's plasmon needs ε₁ near −3.5 and a small ε₂.", "From 6.67 eV to 7.16 eV, ε₁ is negative for one polarisation and positive for another. But to count as hyperbolic it has to be larger in size than ε₂ in both, and no such range is 0.05 eV wide. Within that stretch it comes nearest at 6.81 eV, where ε is −0.08 + 4.5i across c and 0.07 + 4.4i along c."]}, "run_times": {"this_property": ["r²SCAN single point with independent-particle optics (8 atoms, 432 k-points, 118 bands, k·p interpolation between the k-points): 84 s on 4 vCPUs (AMD EPYC)."]}}